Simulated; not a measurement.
{"formula": "Sn7Cl2F12", "space_group": "P-6", "property": "relaxed structure and formation energy", "method": {"name": "r²SCAN", "program": "our DFT code", "known_error": "On oxides and halides in our tests, it missed measured formation enthalpies by 0.07 eV per atom and volumes by 1% on average. Its competing phases and elements may have used any of our builds. Put on one zero, their energies agreed within 0.13 meV per atom in nine of ten, but about one magnetic run in fifty ended in another state."}, "notes": ["A learned potential took the relaxation's first steps, and DFT finished it. No distortion of lower symmetry was looked for, except any that an order of spins or orbitals brings, so the crystal may be unstable against one.", "The values with spin–orbit coupling rest on a further run, with no atom moved. All the others leave it out. In our tests on six compounds, our DFT code and VASP differed by 0.01 eV per atom on average in the coupling's effect on the formation energy.", "The hull is built from a list of measured and predicted phases of these elements, in the same method. Most of those were relaxed by a learned potential and then loosely by DFT, which in a few left the potential's cell as it was.", "A label such as Sn1 counts that element's sites, in the structure's order.", "The formation energy is relative to grey Sn, Cl₂ molecules and F₂ molecules.", "Our list of phases has no other structure of this formula, so none was compared.", "The gap of a halide in r²SCAN is typically 25 to 35% too narrow, by our tests."], "values": {"formation_energy_eV_per_atom": -2.174, "energy_above_hull_meV_per_atom": 68, "cohesive_energy_eV_per_atom": 3.89, "band_gap_eV": 3.34, "gap_is_direct": false, "least_direct_gap_eV": 3.6, "density_g_per_cm3": 5.1, "volume_Å3_per_atom": 17.5, "magnetic_order": "none", "formation_energy_with_spin_orbit_eV_per_atom": -2.162, "band_gap_with_spin_orbit_eV": 3.29, "least_direct_gap_with_spin_orbit_eV": 3.55, "dimensions_of_bonding": 3, "is_polar": false, "nearest_neighbours_Å": {"Sn–F": 2.06, "Sn–Cl": 3.16}, "neighbours": {"Sn1": "9 F (6 at 2.60 and 3 at 2.61 Å)", "Sn2": "4 F (1 at 2.06, 2 at 2.31 and 1 at 2.43 Å) and 2 Cl at 3.16 Å [1 more F at 3.17 Å]", "Sn3": "6 F (4 at 2.21 to 2.40 and 2 at 2.72 Å) and 2 Cl at 3.24 Å [1 more F at 3.20 Å]", "Cl1": "6 Sn at 3.24 Å", "Cl2": "6 Sn at 3.16 Å", "F1": "4 Sn (2 at 2.39, 1 at 2.43 and 1 at 2.61 Å)", "F2": "3 Sn (1 at 2.06 and 2 at 2.72 Å)", "F3": "3 Sn (2 at 2.31 and 1 at 2.40 Å)", "F4": "3 Sn (1 at 2.21 and 2 at 2.60 Å)"}, "shortest_distances_of_other_pairs_Å": {"Sn–Sn": 3.94}, "lowest_mixture_of_other_formulas": [{"formula": "Sn2ClF3", "space_group": "P2_13", "share_of_atoms": 0.571, "formation_energy_eV_per_atom": -2.118, "structure_is_from": "the Materials Project"}, {"formula": "SnF2", "space_group": "Pbcn", "share_of_atoms": 0.429, "formation_energy_eV_per_atom": -2.406, "structure_is_from": "our own calculations"}], "energy_above_that_mixture_meV_per_atom": 68}, "structure": {"cell": {"a": 10.297, "c": 4.003}, "sites": [["Sn", "1a", 0, 0, 0], ["Sn", "3j", 0.4228, 0.1018, 0], ["Sn", "3k", 0.1316, 0.7404, 0.5], ["Cl", "1c", "1/3", "2/3", 0], ["Cl", "1f", "2/3", "1/3", 0.5], ["F", "3j", 0.1176, 0.2906, 0], ["F", "3j", 0.453, 0.4234, 0], ["F", "3k", 0.0265, 0.3905, 0.5], ["F", "3k", 0.1727, 0.1462, 0.5]], "relaxed_in": "r²SCAN", "before_relaxation": {"source": "a guess, made by putting other elements into another crystal's structure, and relaxing or resizing it with learned potentials", "space_group": "P-6", "cell": {"a": 10.415, "c": 3.984}, "sites": [["Sn", "1a", 0, 0, 0], ["Sn", "3j", 0.4304, 0.1051, 0], ["Sn", "3k", 0.1414, 0.7479, 0.5], ["Cl", "1c", "1/3", "2/3", 0], ["Cl", "1f", "2/3", "1/3", 0.5], ["F", "3j", 0.1139, 0.2946, 0], ["F", "3j", 0.4507, 0.4197, 0], ["F", "3k", 0.0253, 0.3985, 0.5], ["F", "3k", 0.1684, 0.1514, 0.5]]}}, "notes_on_the_results": {"notes": ["Through its 9 F, Sn1 shares faces with 2 Sn, edges with 6 Sn, and corners with 3 Sn. Through its 2 Cl and 4 F, Sn2 shares edges with 6 Sn, and corners with 7 Sn (Sn–F/Cl–Sn 103 to 134°). Through its 2 Cl and 6 F, Sn3 shares faces with 2 Sn, edges with 6 Sn, and corners with 6 Sn.", "The SnF₂ in the mixture lies 4 meV per atom below a measured form, which is in space group C2/c (COD 1523455).", "The relaxed crystal is itself among the listed phases, one built by analogy with a form of Pb₇Cl₂F₁₂.", "No moments survive from a start with parallel spins.", "The band gap is indirect, from H to M. The least direct gap lies at M."]}, "run_times": {"relaxation_and_ground_state": ["The learned potential PET-MAD, first guess at the structure, which DFT may not use (21 atoms): 12 s on 4 vCPUs (Intel Xeon).", "Our DFT code, r²SCAN single point, 2 runs (21 atoms): 12 s (20 k-points) and 50 s (54 k-points, spin-polarised) on 4 vCPUs (Intel Xeon).", "Our DFT code, r²SCAN relaxation, 2 runs (21 atoms): 15 s (144 k-points, 2 steps) and 22 s (54 k-points, 9 steps) on 16 vCPUs (Intel Xeon).", "Our DFT code, r²SCAN single point with band energies, 2 runs (21 atoms, 54 k-points): 7 s (bands at 37 k-points) and 20 s (bands at 23 k-points) on 16 vCPUs.", "Our DFT code, r²SCAN+SOC single point with band energies (21 atoms, 20 k-points, bands at 10 k-points): 29 s on 16 vCPUs (Intel Xeon).", "Together these used 30 vCPU-minutes."]}}